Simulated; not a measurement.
{"series": "Ions by the loss of PH3 from AlHₙ(PH3), in the gas", "what_changes": "the number of H ligands, n", "about": "These values are gathered from the members' own records, and the series may have further members that aren't given here. A pair of members is compared in the methods that have both. The methods disagree on it if two put it in opposite orders, each by more than any stated margin, and it's otherwise too close to tell if one is within that margin. Signs are counted likewise. A percentage is null where the mean size is within the margin. Agreement between methods doesn't show that they're right.", "quantities": [{"quantity": "the threshold at 0 K of dissociative ionisation, in eV", "methods_and_checks": ["A threshold is the least energy that an electron has to bring for the parts at rest, with no barrier or resonance calculated, and a negative one means that the step gives out energy. Single points in PySCF, in a triple-zeta basis with diffuse functions (quadruple zeta for CCSD(T)), on ωB97X-D3(BJ) structures, with a shared spin–orbit shift and, unless the value is vertical, zero-point energy. A member may never have been made. Each ion has the lowest form that any start reached. Other isomers weren't searched for, and may lie lower. The check that follows covers only the members that are marked as within it. On 16 measured thresholds of dissociative ionisation (of halomethanes, three hydrides and three carbonyls), ωB97M-V is off by a mean of 0.25 eV (2.1%), which passes the limit of 3% that was set beforehand, as do its trends."], "members": [{"member": "e⁻ + Al(PH3) → Al⁺ + PH3 + 2 e⁻", "ωB97M-V": 5.89, "PBE0-D3(BJ)": 6.53, "r²SCAN-D4": 6.62, "B2GP-PLYP-D3(BJ)": 6.19, "CCSD(T)": 6.23}, {"member": "e⁻ + AlH(PH3) → AlH⁺ + PH3 + 2 e⁻", "ωB97M-V": 8.39, "PBE0-D3(BJ)": 8.49, "r²SCAN-D4": 8.38, "B2GP-PLYP-D3(BJ)": 8.36, "CCSD(T)": 8.5}, {"member": "e⁻ + AlH2(PH3) → AlH2⁺ + PH3 + 2 e⁻", "ωB97M-V": 7.46, "PBE0-D3(BJ)": 7.9, "r²SCAN-D4": 7.98, "B2GP-PLYP-D3(BJ)": 7.63, "CCSD(T)": 7.66}, {"member": "e⁻ + AlH3(PH3) → AlH3⁺ + PH3 + 2 e⁻", "ωB97M-V": 10.9, "PBE0-D3(BJ)": 10.89, "r²SCAN-D4": 10.82, "B2GP-PLYP-D3(BJ)": 10.91, "CCSD(T)": 11.01}], "agreement": {"margin": 0.05, "all methods": {"on_each_member's_sign": {"agree": 4, "disagree": 0}, "on_each_pair's_order": {"agree": 6, "disagree": 0}}, "PBE0-D3(BJ) against ωB97M-V": {"on_each_member's_sign": {"agree": 4, "disagree": 0}, "on_each_pair's_order": {"agree": 6, "disagree": 0}, "mean_difference": 0.293, "mean_absolute_difference_as_percent_of_the_mean_size": 3.6, "mean_absolute_difference_in_changes_between_members_as_percent_of_their_mean_size": 14.3}, "r²SCAN-D4 against ωB97M-V": {"on_each_member's_sign": {"agree": 4, "disagree": 0}, "on_each_pair's_order": {"agree": 6, "disagree": 0}, "mean_difference": 0.29, "mean_absolute_difference_as_percent_of_the_mean_size": 4.1, "mean_absolute_difference_in_changes_between_members_as_percent_of_their_mean_size": 18.5}, "B2GP-PLYP-D3(BJ) against ωB97M-V": {"on_each_member's_sign": {"agree": 4, "disagree": 0}, "on_each_pair's_order": {"agree": 6, "disagree": 0}, "mean_difference": 0.112, "mean_absolute_difference_as_percent_of_the_mean_size": 1.6, "mean_absolute_difference_in_changes_between_members_as_percent_of_their_mean_size": 7.2}, "CCSD(T) against ωB97M-V": {"on_each_member's_sign": {"agree": 4, "disagree": 0}, "on_each_pair's_order": {"agree": 6, "disagree": 0}, "mean_difference": 0.19, "mean_absolute_difference_as_percent_of_the_mean_size": 2.3, "mean_absolute_difference_in_changes_between_members_as_percent_of_their_mean_size": 4.9}}}, {"quantity": "the threshold at 0 K of dissociative attachment, with the electron on what remains, in eV", "methods_and_checks": ["A threshold is the least energy that an electron has to bring for the parts at rest, with no barrier or resonance calculated, and a negative one means that the step gives out energy. Single points in PySCF, in a triple-zeta basis with diffuse functions (quadruple zeta for CCSD(T)), on ωB97X-D3(BJ) structures, with a shared spin–orbit shift and, unless the value is vertical, zero-point energy. A member may never have been made. Each ion has the lowest form that any start reached. Other isomers weren't searched for, and may lie lower. Thresholds of attachment aren't checked against measurements."], "members": [{"member": "e⁻ + Al(PH3) → Al⁻ + PH3", "ωB97M-V": -0.08, "PBE0-D3(BJ)": -0.06, "r²SCAN-D4": -0.13, "B2GP-PLYP-D3(BJ)": 0.01, "CCSD(T)": -0.17}, {"member": "e⁻ + AlH(PH3) → AlH⁻ + PH3", "ωB97M-V": 0.14, "PBE0-D3(BJ)": 0.04, "r²SCAN-D4": -0.05, "B2GP-PLYP-D3(BJ)": 0.13, "CCSD(T)": 0.01}, {"member": "e⁻ + AlH2(PH3) → AlH2⁻ + PH3", "ωB97M-V": -0.61, "PBE0-D3(BJ)": -0.31, "r²SCAN-D4": -0.23, "B2GP-PLYP-D3(BJ)": -0.35, "CCSD(T)": -0.55}, {"member": "e⁻ + AlH3(PH3) → AlH3⁻ + PH3", "ωB97M-V": 0.27, "PBE0-D3(BJ)": 0.17, "r²SCAN-D4": 0.09, "B2GP-PLYP-D3(BJ)": 0.31, "CCSD(T)": 0.18}], "agreement": {"margin": 0.05, "all methods": {"on_each_member's_sign": {"agree": 2, "disagree": 0, "too_close_to_tell": 2}, "on_each_pair's_order": {"agree": 6, "disagree": 0}}, "PBE0-D3(BJ) against ωB97M-V": {"on_each_member's_sign": {"agree": 3, "disagree": 0, "too_close_to_tell": 1}, "on_each_pair's_order": {"agree": 6, "disagree": 0}, "mean_difference": 0.03, "mean_absolute_difference_as_percent_of_the_mean_size": 47.3, "mean_absolute_difference_in_changes_between_members_as_percent_of_their_mean_size": 46.2}, "r²SCAN-D4 against ωB97M-V": {"on_each_member's_sign": {"agree": 3, "disagree": 0, "too_close_to_tell": 1}, "on_each_pair's_order": {"agree": 6, "disagree": 0}, "mean_difference": -0.01, "mean_absolute_difference_as_percent_of_the_mean_size": 72.7, "mean_absolute_difference_in_changes_between_members_as_percent_of_their_mean_size": 64.3}, "B2GP-PLYP-D3(BJ) against ωB97M-V": {"on_each_member's_sign": {"agree": 3, "disagree": 0, "too_close_to_tell": 1}, "on_each_pair's_order": {"agree": 6, "disagree": 0}, "mean_difference": 0.095, "mean_absolute_difference_as_percent_of_the_mean_size": 36.4, "mean_absolute_difference_in_changes_between_members_as_percent_of_their_mean_size": 30.1}, "CCSD(T) against ωB97M-V": {"on_each_member's_sign": {"agree": 3, "disagree": 0, "too_close_to_tell": 1}, "on_each_pair's_order": {"agree": 6, "disagree": 0}, "mean_difference": -0.0625, "mean_absolute_difference_as_percent_of_the_mean_size": 33.6, "mean_absolute_difference_in_changes_between_members_as_percent_of_their_mean_size": 19.9}}}]}